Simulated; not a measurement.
{"reaction": "[In(H₂O)₆]³⁺ + C₆H₅O⁻ ⇌ [In(C₆H₅O)(H₂O)₅]²⁺ + H₂O", "what": "Binding of C₆H₅O⁻, to give In(III) with 1 × phenolate, at a net charge of +2", "ligand": {"name": "phenolate", "as_a_neutral_molecule": "C₆H₆O", "SMILES_without_its_movable_protons,_and_with_its_donors_numbered": "[O-:1]c1ccccc1"}, "about": "An equilibrium in water at 25 °C and infinite dilution, of the sort that decides what wet etches, cleans and polishes dissolve and keep in solution. A complex here has one central atom, and is given in its lowest form found, with whatever number of bound waters that has. Ions and ligands are crossed to fill series, so many of these species would really precipitate, polymerise or react further, or form too slowly to be seen, and none of that is considered.", "series": ["Binding of C₆H₅O⁻, to give M(III) with 1 × phenolate, at a net charge of +2", "Binding of L, with a charge of −1, to give In(III) with 1 × L, at a net charge of +2", "Binding of C₆H₅O⁻, to give In(III) with n × phenolate, at a net charge of +3 − n"], "method": {"solvent": "There are two models of the water, both inside a continuum. The fuller one gives each solute 12 explicit outer waters, beyond any that are bound to its centre. The other has no outer waters. The continuum has no hydrogen bonds, and hydrates small or highly charged ions too weakly, so without outer waters a reaction that neutralises charge is often too favourable by many powers of ten.", "structures": "The learned potential OrbMol-v2, with a cheap continuum and corrections from DFT, searched the number of bound waters, the donors, the protons' places, the shape and the conformation. The lowest forms were then relaxed in B3LYP-D4 by PySCF, in C-PCM water with SMD's radii, with def2-SVP on H to F, def2-TZVP on heavier atoms (less the main groups' f functions), and diffuse functions on N, chalcogens and halogens. They were ranked by their free energy in ωB97M-V, the main method, less 8 kJ/mol for each bound water, which is our estimate of its gain from outer waters. The lowest was given outer waters, as were any close second and any likely form with one or two more bound waters, which may last only among outer ones. The lowest of those was then taken, by that method and the potential's vibrations, or by DFT's own where those were in doubt. It's used in every method. The model with no outer waters uses the form from which that cluster was begun, which needn't be its own lowest. Except under its clusters, a species is described below as it is with no outer waters.", "outer_waters": "The learned potential searched about 250 arrangements of the outer waters on that form, and B3LYP-D4 relaxed the whole of the likeliest cluster in which the solute keeps its protons and ligands. Its vibrations are from one-sided differences of DFT's forces, less the potential's estimate of their anharmonic error. A solute X has the chemical potential of X(H₂O)₁₂, less that of (H₂O)₁₂ at a twelfth of the liquid's concentration. One minimum so stands for the liquid's many arrangements. Bound waters may come off as it relaxes, which leaves more than 12 outer ones, and those further ones are subtracted at water's own chemical potential. The solute's conformation isn't searched again among the waters, so it may keep an inner hydrogen bond that they would really open. A free ligand, or an ion with only water's ligands, usually has the mean of two or three independent searches. Any CCSD(T) value with outer waters is ωB97M-V's, plus what CCSD(T) changes in the reaction without them, in which each proton is for this counted as H₃O⁺ less H₂O. There is none if a species has another form among the waters.", "free_energies": "All methods share the terms for nuclear motion: a rigid rotor with B3LYP-D4's unscaled harmonic vibrations, from differences of its forces, with Grimme's free-rotor entropy for modes under about 100 cm⁻¹. Small imaginary wavenumbers, which waters' nearly free turns often give, count as real. The terms include the spin's multiplicity and the symmetry number, which for a complex and its clusters is that of its donors on the nearest ideal polyhedron, halved if it's chiral and its ligand isn't. A linear complex has the whole molecule's, if that is larger. Other forms, conformers and orbital degeneracy aren't counted. Solutes are at 1 mol/L, and water is the pure liquid.", "energies": "Final energies are single points by PySCF, in the def2-TZVPD basis with density fitting, in SMD's continuum of water at 25 °C, with SMD18's radii for Br and I and at least 2 Å for each metal. Elements past Kr have def2's scalar-relativistic core potentials, and there is no other relativity, no spin–orbit coupling and no counterpoise correction. The second continuum is C-PCM, with 1.2 times the van der Waals radii (1.32 Å for H, and at least 2.4 Å for metals) and no surface tensions. The values in a vacuum are on the same structures. There most ions with two or more negative charges don't bind their last electrons, which only the basis holds in. CCSD(T) is a composite estimate of its basis limit in a vacuum, with ωB97M-V's solvation energy added: Hartree–Fock in quadruple zeta, MP2's correlation extrapolated from triple and quadruple zeta (both by PySCF), and Psi4's DLPNO-CCSD(T) less its local MP2 in triple zeta, with its normal cut-offs, but for a tight one on pairs and looser ones on triples. The bases are jun-cc-pV(n+d)Z for H, B to F and Al to Cl, cc-pwCVnZ for the d block, and aug-cc-pwCVnZ less its highest diffuse shell for the heavier p block, with core potentials from Cu on. The d block's outer cores and the heavier p block's d shells are correlated, and other cores are frozen. On 14 small reactions of ours, the local approximation was 0.014 eV (0.6% of their mean size) from canonical CCSD(T) on average, and at most 0.04 eV (3%), and bound every complex a little too weakly.", "water": "With outer waters, a water molecule's chemical potential is the step from (H₂O)₁₂ to (H₂O)₁₃, by the means of about 16 searches of each. Without them, it's that of one molecule in the continuum, at 55.34 mol/L.", "properties": "Charges, spins and Wiberg's bond orders are of ωB97M-V's orbitals in SMD, in intrinsic atomic orbitals that are built on the free atoms' Hartree–Fock orbitals. The frontier levels are that calculation's too, where the lowest empty one is often a diffuse state, and the dipole is about the centre of mass.", "tests": "Of 464 species that were searched again with twice the starts, 13 came out over 14 kJ/mol lower with outer waters, which is 2.5 powers of ten in a constant, and 13 as much higher. The largest fall was 25 kJ/mol. Of 925 searches of outer waters on ions that had several, 1 ended over 25 kJ/mol above their middle one, or the lower of two. Such a stray is left out, but wouldn't be noticed in a complex with a ligand, which nearly always has only one. In 189 reactions with no outer waters, ωB97M-V/def2-QZVPPD was 2.9 kJ/mol from the main method on average (4.2% of their free energies' mean size). In 189 reactions with no outer waters, ωB97M-V by Psi4 was 0.9 kJ/mol from the main method on average (1.3% of their free energies' mean size).", "runs": "The runs below include those on rival forms, whose warnings needn't apply to the forms that are used."}, "results": [{"model": "with 12 outer waters", "equation": "[In(H₂O)₆]³⁺ + C₆H₅O⁻ ⇌ [In(C₆H₅O)(H₂O)₅]²⁺ + H₂O", "known_error": "Against 553 binding constants that were measured, or follow from measured constants, ωB97M-V's values with 12 outer waters were 2.5 powers of ten off on average (50% of their mean size), with a mean error of +1.8. The other methods' average misses were: PBE0-D3(BJ) 3.3, r²SCAN-D4 2.9, CCSD(T) 2.5 (on 131). Between like-charged cases that differ only in the ion or the ligand, the 2741 changes were off by 67% of their measured mean size, and 92% of the 1754 of a power of ten or more had the right sign. Within one oxidation state, the 2708 changes were off by 67% of their measured mean size, and 92% of the 1736 of a power of ten or more had the right sign. The check of ωB97M-V, whose marks were 2 powers of ten, 50% and 85%, was missed. For the 270 with a ligand that we class, like this one, as binding by one donor, the mean error was +0.3, with a standard deviation of 1.9. For the 51 with this case's charges, the mean error was +0.3, with a standard deviation of 2.1. For the 17 with this ion, the mean error was +0.4, with a standard deviation of 2.4. Too few have this ligand to give an error for those.", "scatter": "Independent searches of one solute's outer waters scatter by about 6 kJ/mol, which here is a standard deviation of about 1.4 in the value.", "log₁₀ K of binding": {"ωB97M-V": 6.9, "PBE0-D3(BJ)": 6.7, "r²SCAN-D4": 5.1, "CCSD(T)": 7.7}, "agreement": "The 4 methods agree in sign, and span 2.6, or 38% of ωB97M-V's value. They share the structures and the model of the water, whose errors aren't in that spread."}, {"model": "with no outer waters", "equation": "[In(H₂O)₆]³⁺ + C₆H₅O⁻ ⇌ [In(C₆H₅O)(H₂O)₅]²⁺ + H₂O", "known_error": "Against 553 binding constants that were measured, or follow from measured constants, ωB97M-V's values with no outer waters were 9.3 powers of ten off on average (185% of their mean size), with a mean error of +9.3. The other methods' average misses were: PBE0-D3(BJ) 10.0, r²SCAN-D4 10.1, LC-ωPBE-D3(BJ) 10.4, CCSD(T) 9.1 (on 188). Between like-charged cases that differ only in the ion or the ligand, the 2741 changes were off by 121% of their measured mean size, and 93% of the 1754 of a power of ten or more had the right sign. Within one oxidation state, the 2708 changes were off by 120% of their measured mean size, and 93% of the 1736 of a power of ten or more had the right sign. The check of ωB97M-V, whose marks were 2 powers of ten, 50% and 85%, was missed. For the 270 with a ligand that we class, like this one, as binding by one donor, the mean error was +6.9, with a standard deviation of 5.1. For the 51 with this case's charges, the mean error was +10.5, with a standard deviation of 5.4. For the 17 with this ion, the mean error was +11.2, with a standard deviation of 5.1. Too few have this ligand to give an error for those.", "log₁₀ K of binding": {"ωB97M-V": 15.3, "PBE0-D3(BJ)": 15.0, "r²SCAN-D4": 14.5, "LC-ωPBE-D3(BJ)": 15.4, "CCSD(T)": 16.1}, "agreement": "The 5 methods agree in sign, and span 1.6, or 10% of ωB97M-V's value. They share the structures and the model of the water, whose errors aren't in that spread.", "in_another_continuum": {"ωB97M-V in C-PCM": 22.4}}], "free_energy's_parts_kJ_per_mol": {"ωB97M-V energy in a vacuum": -1344.1, "ωB97M-V SMD solvation": 1239.8, "B3LYP-D4 nuclear motion, with spin and symmetry": 17.2, "total with no outer waters": -87.2, "ωB97M-V change to the model with outer waters": 47.7, "total with 12 outer waters": -39.4}, "species": [{"species": "[In(H₂O)₆]³⁺", "spin": "singlet", "coordination_number": 6, "shape": "octahedral", "bonds_to_the_centre": [{"donor": "H₂O", "B3LYP-D4_lengths_Å": [2.191, 2.192, 2.193, 2.193, 2.197, 2.199], "ωB97M-V_bond_orders": [0.33, 0.33, 0.33, 0.33, 0.33, 0.33]}], "ωB97M-V_charges_e": {"In": 1.79, "H₂O, on average": 0.2}, "most_positive_proton": {"on": "O", "ωB97M-V_charge_e": 0.451, "B3LYP-D4_bond_length_Å": 0.974}, "ωB97M-V_levels_eV": {"highest filled": -13.05, "lowest empty": -0.287}, "ωB97M-V_dipole_D": 6.04, "ωB97M-V_SMD_solvation_energy_kJ_per_mol": -1974.4, "CCSD_T1_diagnostic": 0.0109, "B3LYP-D4_zero_point_energy_kJ_per_mol": 389.9, "symmetry_number": 24, "searched": {"relaxations by the learned potential": 264, "constitutions ranked by DFT": 9, "forms that DFT began to relax": 6}, "other_forms": [{"form": "[In(H₂O)₇]³⁺", "spin": "singlet", "shape": "capped trigonal prismatic", "donors": {"H₂O": 7}, "free_energy_above_it_with_no_outer_waters_kJ_per_mol": {"ωB97M-V": 15.3, "PBE0-D3(BJ)": 21.7, "r²SCAN-D4": 11.4, "LC-ωPBE-D3(BJ)": 23.9}}, {"form": "[In(H₂O)₈]³⁺", "spin": "singlet", "shape": "square antiprismatic", "donors": {"H₂O": 8}, "free_energy_above_it_with_no_outer_waters_kJ_per_mol": {"ωB97M-V": 23.5, "PBE0-D3(BJ)": 35.5, "r²SCAN-D4": 18.6, "LC-ωPBE-D3(BJ)": 40.1}}], "forms_compared_with_outer_waters": {"about": "Each is from its own search, and as DFT left it. Their free energies are by ωB97M-V and the learned potential's vibrations, and are unsure by about 10 kJ/mol. ", "forms": [{"form": "[In(H₂O)₆]³⁺", "spin": "singlet", "shape": "octahedral", "donors": {"H₂O": 6}, "free_energy_kJ_per_mol": 0}, {"form": "[In(H₂O)₈]³⁺", "spin": "singlet", "shape": "dodecahedral", "donors": {"H₂O": 8}}]}, "its_clusters_with_outer_waters": [{"hydrogen_bonds_given_to_the_outer_waters": 12, "hydrogen_bonds_taken_from_them": 3, "ωB97M-V_charge_on_them_e": 0.91, "B3LYP-D4_bonds_to_the_centre_Å": {"H₂O": [2.196, 2.199, 2.2, 2.203, 2.204, 2.215]}, "ωB97M-V_chemical_potential_less_that_with_no_outer_waters_kJ_per_mol": -68.6}, {"hydrogen_bonds_given_to_the_outer_waters": 12, "hydrogen_bonds_taken_from_them": 2, "ωB97M-V_charge_on_them_e": 0.98, "B3LYP-D4_bonds_to_the_centre_Å": {"H₂O": [2.168, 2.185, 2.198, 2.198, 2.219, 2.233]}, "ωB97M-V_chemical_potential_less_that_with_no_outer_waters_kJ_per_mol": -74.7}]}, {"species": "C₆H₅O⁻", "spin": "singlet", "ωB97M-V_most_negative_donor's_charge_e": -0.88, "ωB97M-V_levels_eV": {"highest filled": -7.288, "lowest empty": 1.332}, "ωB97M-V_dipole_D": 8.32, "ωB97M-V_SMD_solvation_energy_kJ_per_mol": -264.6, "CCSD_T1_diagnostic": 0.0149, "B3LYP-D4_zero_point_energy_kJ_per_mol": 240.1, "symmetry_number": 2, "searched": {"relaxations by the learned potential": 132, "constitutions ranked by DFT": 1, "forms that DFT began to relax": 1}, "its_clusters_with_outer_waters": [{"hydrogen_bonds_given_to_the_outer_waters": 0, "hydrogen_bonds_taken_from_them": 4, "ωB97M-V_charge_on_them_e": -0.35, "ωB97M-V_chemical_potential_less_that_with_no_outer_waters_kJ_per_mol": -30.9}, {"hydrogen_bonds_given_to_the_outer_waters": 0, "hydrogen_bonds_taken_from_them": 4, "ωB97M-V_charge_on_them_e": -0.33, "ωB97M-V_chemical_potential_less_that_with_no_outer_waters_kJ_per_mol": -22.3}, {"hydrogen_bonds_given_to_the_outer_waters": 0, "hydrogen_bonds_taken_from_them": 4, "ωB97M-V_charge_on_them_e": -0.34, "ωB97M-V_chemical_potential_less_that_with_no_outer_waters_kJ_per_mol": -21.6}]}, {"species": "[In(C₆H₅O)(H₂O)₅]²⁺", "spin": "singlet", "coordination_number": 6, "shape": "octahedral", "opposite_each_other": ["H₂O and H₂O", "H₂O and H₂O", "H₂O and phenolic O of C₆H₅O"], "bonds_to_the_centre": [{"donor": "phenolic O of C₆H₅O", "B3LYP-D4_lengths_Å": [2.066], "ωB97M-V_bond_orders": [0.52]}, {"donor": "H₂O", "B3LYP-D4_lengths_Å": [2.216, 2.224, 2.231, 2.235, 2.244], "ωB97M-V_bond_orders": [0.31, 0.3, 0.3, 0.3, 0.3]}], "ωB97M-V_charges_e": {"In": 1.69, "C₆H₅O": -0.63, "H₂O, on average": 0.19}, "most_positive_proton": {"on": "O", "ωB97M-V_charge_e": 0.446, "B3LYP-D4_bond_length_Å": 0.974}, "ωB97M-V_levels_eV": {"highest filled": -8.506, "lowest empty": -0.049}, "ωB97M-V_dipole_D": 17.13, "ωB97M-V_SMD_solvation_energy_kJ_per_mol": -968.4, "CCSD_T1_diagnostic": 0.0121, "B3LYP-D4_zero_point_energy_kJ_per_mol": 571.7, "symmetry_number": 4, "searched": {"relaxations by the learned potential": 176, "constitutions ranked by DFT": 9, "forms that DFT began to relax": 9}, "other_forms": [{"form": "[In(C₆H₅O)(H₂O)₆]²⁺", "spin": "singlet", "shape": "pentagonal bipyramidal", "donors": {"phenolic O of C₆H₅O": 1, "H₂O": 6}, "free_energy_above_it_with_no_outer_waters_kJ_per_mol": {"ωB97M-V": 18.0, "PBE0-D3(BJ)": 23.5, "r²SCAN-D4": 15.8, "LC-ωPBE-D3(BJ)": 25.8}}], "B3LYP-D4_harmonic_wavenumbers_cm⁻¹": "96i 15 29 45 77 80 87 96 102 110 114 121 130 133 142 157 163 216 299 306 351 358 376 408 429 433 476 491 492 498 502 548 592 627 661 664 667 672 696 715 796 842 851 926 996 1005 1018 1038 1082 1149 1159 1269 1302 1352 1472 1506 1580 1584 1584 1586 1590 1623 1640 3169 3173 3182 3186 3197 3707 3717 3721 3723 3726 3782 3790 3794 3795 3799", "B3LYP-D4_atoms_Å": "In 0.000 0.000 0.000; O -0.459 0.141 2.009; C -1.723 -0.006 2.473; C -2.240 -1.285 2.761; C -3.539 -1.427 3.258; C -4.343 -0.302 3.480; C -3.832 0.970 3.200; C -2.535 1.122 2.701; H -1.608 -2.161 2.592; H -3.924 -2.427 3.475; H -5.358 -0.417 3.868; H -4.448 1.857 3.371; H -2.132 2.116 2.483; O 1.519 1.616 0.171; O 0.563 0.005 -2.144; O 1.636 -1.505 0.184; O -1.518 1.524 -0.641; O -1.361 -1.701 -0.499; H -2.046 1.280 -1.421; H 2.311 -1.281 0.850; H 2.316 1.506 -0.376; H -1.867 -1.583 -1.322; H 0.801 -0.868 -2.503; H -0.102 0.376 -2.751; H 1.831 1.787 1.076; H 1.324 -2.399 0.413; H -2.161 1.740 0.058; H -2.020 -1.893 0.194", "forms_compared_with_outer_waters": {"about": "Each is from its own search, and as DFT left it. Their free energies are by ωB97M-V and the learned potential's vibrations, and are unsure by about 10 kJ/mol. ", "forms": [{"form": "[In(C₆H₅O)(H₂O)₅]²⁺", "spin": "singlet", "shape": "octahedral", "donors": {"phenolic O of C₆H₅O": 1, "H₂O": 5}, "free_energy_kJ_per_mol": 0}, {"form": "[In(C₆H₅O)(H₂O)₆]²⁺", "spin": "singlet", "shape": "pentagonal bipyramidal", "donors": {"phenolic O of C₆H₅O": 1, "H₂O": 6}, "free_energy_kJ_per_mol": 38}]}, "its_clusters_with_outer_waters": [{"hydrogen_bonds_given_to_the_outer_waters": 10, "hydrogen_bonds_taken_from_them": 4, "ωB97M-V_charge_on_them_e": 0.69, "B3LYP-D4_bonds_to_the_centre_Å": {"phenolic O of C₆H₅O": [2.114], "H₂O": [2.183, 2.221, 2.223, 2.227, 2.244]}, "ωB97M-V_chemical_potential_less_that_with_no_outer_waters_kJ_per_mol": -57.8}], "the_first_cluster's_B3LYP-D4_atoms_Å": "In 0.000 0.000 0.000; O -1.008 0.471 1.797; C -2.300 0.145 2.020; C -2.622 -0.912 2.894; C -3.955 -1.261 3.124; C -4.993 -0.567 2.489; C -4.679 0.498 1.634; C -3.347 0.856 1.402; H -1.812 -1.456 3.383; H -4.185 -2.088 3.802; H -6.035 -0.846 2.665; H -5.479 1.057 1.142; H -3.103 1.683 0.733; O 1.308 1.768 0.314; O 1.105 -0.475 -1.874; O 1.587 -1.196 1.043; O -1.317 1.202 -1.259; O -1.115 -1.918 -0.134; H -1.958 0.661 -1.806; H 2.112 -0.612 1.648; H 1.840 1.958 -0.507; H -0.792 -2.541 -0.846; H 1.679 -1.284 -1.739; H 0.474 -0.719 -2.608; H 1.946 1.586 1.048; H 1.162 -1.913 1.589; H -0.855 1.838 -1.880; H -2.104 -1.874 -0.227; O 2.387 1.985 -2.111; H 2.180 1.037 -2.247; H 3.326 2.133 -2.378; O -0.058 2.960 -2.809; H -0.228 2.847 -3.757; H 0.890 2.711 -2.681; O 0.451 1.067 3.942; H 0.317 0.367 4.599; H -0.126 0.814 3.167; O -0.187 -3.501 -2.067; H -0.375 -2.890 -2.819; H -0.658 -4.326 -2.257; O -4.974 0.904 -4.014; H -5.057 0.628 -4.941; H -4.858 1.866 -4.056; O 2.391 -2.740 -1.287; H 2.311 -2.495 -0.346; H 1.571 -3.240 -1.490; O -3.782 -1.868 -0.496; H -4.269 -1.382 0.194; H -4.206 -2.738 -0.555; O 4.975 2.527 -2.815; H 5.630 2.079 -2.256; H 5.207 2.263 -3.720; O 2.667 0.815 2.464; H 1.959 0.941 3.155; H 3.521 0.988 2.886; O -0.666 -1.350 -3.681; H -1.557 -0.997 -3.423; H -0.579 -1.223 -4.637; O -2.957 -0.350 -2.653; H -3.685 0.095 -3.152; H -3.380 -0.915 -1.968; O 0.133 -3.197 2.046; H -0.270 -3.100 2.922; H -0.544 -2.877 1.412"}], "run_times": ["a search by a learned potential (OrbMol-v2, with a cheap continuum), with single points by B3LYP-D4 in C-PCM water in PySCF, 3 runs (3 to 25 atoms): 18 to 179 s each on 8 vCPUs (AMD EPYC, Intel Xeon).", "relaxation of the likeliest forms by B3LYP-D4 in C-PCM water, in PySCF, 3 runs (19 to 28 atoms): 99 to 591 s each on 8 vCPUs (AMD EPYC, Intel Xeon).", "a search by a learned potential (OrbMol-v2, with a cheap continuum), with single points and forces by B3LYP-D4 in C-PCM water in PySCF, 2 runs (25 to 34 atoms): 411 to 1,187 s each on 8 vCPUs (AMD EPYC).", "relaxation of the likeliest forms by B3LYP-D4 in C-PCM water, in PySCF, 2 runs (3 to 12 atoms): 17 to 44 s each on 4 vCPUs (AMD EPYC).", "vibrations by B3LYP-D4 in C-PCM water, in PySCF, 2 runs (3 to 12 atoms): 5 to 182 s each on 4 vCPUs (AMD EPYC).", "def2-TZVPD single points in PySCF, in four functionals in SMD water, and in ωB97M-V also in C-PCM and a vacuum, 6 runs (3 to 25 atoms): 11 to 590 s each on 4 vCPUs (AMD EPYC, Intel Xeon).", "vibrations by B3LYP-D4 in C-PCM water, in PySCF, 6 runs (19 to 31 atoms): 238 to 2,173 s each on 16 vCPUs (AMD EPYC, Intel Xeon).", "a search of outer waters by a learned potential (OrbMol-v2, with a cheap continuum), 9 runs (48 to 67 atoms): 778 to 1,549 s each on 32 vCPUs (AMD EPYC, Intel Xeon).", "relaxation with outer waters by B3LYP-D4 in C-PCM water, in PySCF, 7 runs (48 to 61 atoms): 527 to 1,228 s each on 16 vCPUs (AMD EPYC, Intel Xeon).", "def2-TZVPD single points in PySCF, in three functionals in SMD water, 5 runs (48 to 55 atoms): 652 to 1,727 s each on 16 vCPUs (AMD EPYC, Intel Xeon).", "def2-TZVPD single points in PySCF, in three functionals in SMD water, 4 runs (61 to 67 atoms): 846 to 1,519 s each on 32 vCPUs (AMD EPYC, Intel Xeon).", "vibrations with outer waters by B3LYP-D4 in C-PCM water, in PySCF, 10 runs (48 to 64 atoms): 1,533 to 3,860 s each on 32 vCPUs (AMD EPYC, Intel Xeon).", "relaxation of the likeliest forms by B3LYP-D4 in C-PCM water, in PySCF, 2 runs (31 to 34 atoms): 763 to 1,717 s each on 16 vCPUs (AMD EPYC).", "def2-TZVPD single points in PySCF, in four functionals in SMD water, and in ωB97M-V also in C-PCM and a vacuum, 5 runs (28 to 31 atoms): 682 to 910 s each on 8 vCPUs (AMD EPYC, Intel Xeon).", "relaxation with outer waters by B3LYP-D4 in C-PCM water, in PySCF, 2 runs (64 to 67 atoms): 762 to 1,182 s each on 32 vCPUs (AMD EPYC)."]}